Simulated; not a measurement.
{"formula": "TlFeVSe3", "space_group": "P2_1/m", "property": "orbital make-up of the electronic states", "method": {"name": "r²SCAN, with Löwdin's projections of the states", "program": "our DFT code", "known_error": "In our tests on 61 crystals, our DFT code and VASP agreed within 0.05 eV on a centre and 1 point on a share nine times in ten, but another choice of orbitals often changes a share by 10 to 60% of itself, and typically moves a centre by 0.1 eV, or by 0.3 for an early metal's d and 0.7 for a metal's p."}, "notes": ["Our DFT code projects the states on free atoms' orbitals, made orthogonal by Löwdin's method, and our own script averages over energy, so counts and shares are approximate.", "A shell's centre is the mean energy of the middle 80% of its filled states, over all its element's atoms, and its marks are the means around their 10% and 90% points. Its count includes its share of the bonds, so a formally empty shell has one too.", "Energies are from the valence-band top, and states are counted down to −12 eV, or −17 for Tl 6s, Tl 6p, V 3d and Se 4p. A shell may have gaps between its marks, so its centre is a mean and needn't be a level. Weight in a distant band can pull a mark far out, and the centre too.", "The shares of the highest filled and the lowest empty state are means over any states that are degenerate with them. Those within 0.3 eV can differ, since a flatter band nearby can outweigh that state.", "The rest of the states lies in shells that aren't named, such as most elements' outer s, or in no orbital, as between the atoms. Most metals' empty p shells aren't projected on, so their neighbours' counts and shares take in part of that weight.", "These states are calculated without spin–orbit coupling, which would split Se 4p and Tl 6p.", "The remaining notes are on the crystal's structure and ground state.", "r²SCAN's large moments can open a gap in a chalcogenide or pnictide of Fe, Co or Ni that is really a metal, as FeSe is, though a real gap may also be over twice as wide.", "r²SCAN can choose the wrong magnetic order, or give one to a crystal that really has none."], "caution": "The crystal's structure or ground state is in some doubt; see the notes after the results.", "values": {"filled_shells": {"Tl 6s": {"electrons_per_atom": 1.9, "centre_eV": -5.1, "lower_mark_eV": -6.6, "upper_mark_eV": -1.9}, "Tl 6p": {"electrons_per_atom": 1.0, "centre_eV": null, "lower_mark_eV": null, "upper_mark_eV": -1.2}, "Fe 3d": {"electrons_per_atom": 6.4, "centre_eV": -3.6, "lower_mark_eV": -5.2, "upper_mark_eV": -1.0}, "V 3d": {"electrons_per_atom": 3.8, "centre_eV": -1.61, "lower_mark_eV": -4.4, "upper_mark_eV": -0.3}, "Se 4p": {"electrons_per_atom": 4.6, "centre_eV": -3.15, "lower_mark_eV": -5.5, "upper_mark_eV": -1.1}}, "shares_within_0.3_eV_of_the_valence_band_top_percent": {"V 3d": 50, "Se 4p": 32, "Fe 3d": 11, "Tl 6p": 3, "Tl 6s": 3, "the rest": 2}, "shares_within_0.3_eV_of_the_conduction_band_bottom_percent": {"Fe 3d": 59, "V 3d": 22, "Se 4p": 12, "Tl 6p": 3, "the rest": 4}, "shares_of_the_highest_filled_state_percent": {"V 3d": 57, "Se 4p": 32, "Fe 3d": 5, "Tl 6p": 3, "Tl 6s": 2, "the rest": 2}, "shares_of_the_lowest_empty_state_percent": {"Fe 3d": 70, "V 3d": 18, "Tl 6p": 4, "Se 4p": 3, "the rest": 5}}, "structure": {"cell": {"a": 8.247, "b": 3.789, "c": 9.855, "beta": 113.6}, "sites": [["Tl", "2e", 0.0184, 0.25, 0.2431], ["Fe", "2e", 0.4627, 0.25, 0.8741], ["V", "2e", 0.5399, 0.25, 0.3378], ["Se", "2e", 0.2365, 0.25, 0.6377], ["Se", "2e", 0.3299, 0.25, 0.0568], ["Se", "2e", 0.657, 0.25, 0.6254]], "relaxed_in": "r²SCAN", "starting_structure": "a calculated one from the Alexandria database"}, "ground_state": {"method": "r²SCAN", "program": "our DFT code", "energy_above_hull_meV_per_atom": 0, "magnetic_order": "antiferromagnetic"}, "notes_on_the_results": {"notes": ["Part of Tl 6p lies far down, among the s bands, which pull its lower mark down to −13.4 eV, and can pull its centre too, which comes out at −5.06 eV, so neither is given as a value.", "The remaining notes are on the crystal's structure and ground state.", "The ground state's band edges weren't searched for again with spin–orbit coupling, so its gap with that may be too wide."]}, "run_times": {"this_property": ["Our DFT code, r²SCAN single point with density of states (24 atoms, 72 k-points, 360-point k-mesh for the density of states, spin-polarised): 5.5 min on 16 vCPUs (Intel Xeon)."]}}